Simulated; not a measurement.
{"formula": "Zr4O5N2", "space_group": "I4cm", "property": "electronic permittivity and Born charges", "method": {"name": "HSE06 perturbation theory, with the ions held, on the structure from r²SCAN", "program": "dft", "known_error": "In our tests of HSE06 on 19 crystals without moments, the electronic permittivity was typically 2% from the measured one, and at worst 35% too low."}, "notes": ["The indices and the reflectance, at normal incidence, hold well below the gap and above the vibrations, and the polarisability is by Clausius and Mossotti's relation. A single permittivity is a mean over directions, and the single index and the reflectance follow from the mean electronic permittivity. The principal indices are listed lowest first, and the birefringence is their spread.", "Tensors have x along a and y in the plane of a and b, and a Born tensor is that of the atom at its site's listed position, with a row for each direction of the field. An element's sites are numbered in the structure's order.", "The structure's stability wasn't tested in HSE06.", "The remaining notes are on the crystal's structure and ground state.", "The gap in r²SCAN is typically 20 to 30% too narrow, by our tests."], "caution": "The crystal's structure or ground state is in some doubt; see the notes after the results.", "structure": {"cell": {"a": 10.21, "c": 10.089}, "sites": [["Zr", "4a", 0, 0, 0], ["Zr", "4b", 0.5, 0, 0.0346], ["Zr", "8c", 0.229, 0.729, 0.0233], ["Zr", "16d", 0.0297, 0.2443, 0.2508], ["O", "8c", 0.122, 0.622, 0.1802], ["O", "16d", 0.1036, 0.137, 0.6262], ["O", "16d", 0.1169, 0.1495, 0.8808], ["N", "8c", 0.1105, 0.6105, 0.8914], ["N", "8c", 0.1365, 0.6365, 0.6127]], "relaxed_in": "r²SCAN", "starting_structure": "a calculated one from the Materials Project"}, "values": {"electronic_permittivity": 5.53, "refractive_index": 2.35, "principal_refractive_indices": [2.35, 2.351, 2.351], "birefringence": 0.001, "reflectance_below_the_gap": 0.163, "electronic_polarisability_Å3_per_formula_unit": 18.9, "electronic_permittivity_tensor": [[5.53, 0, 0], [0, 5.53, 0], [0, 0, 5.52]], "born_charges_e": [{"site": "Zr1", "mean": 5.57, "tensor": [[5.71, 0.03, 0], [-0.03, 5.71, 0], [0, 0, 5.27]]}, {"site": "Zr2", "mean": 5.06, "tensor": [[5.26, -0.21, 0], [-0.21, 5.26, 0], [0, 0, 4.67]]}, {"site": "Zr3", "mean": 5.18, "tensor": [[5.27, 0.35, 0.74], [0.35, 5.27, 0.74], [0.98, 0.98, 5.0]]}, {"site": "Zr4", "mean": 5.15, "tensor": [[4.83, 0.69, 0.26], [0.57, 5.36, -0.36], [0.4, -0.17, 5.26]]}, {"site": "O1", "mean": -2.65, "tensor": [[-2.84, 0.4, 0.14], [0.4, -2.84, 0.14], [0.05, 0.05, -2.28]]}, {"site": "O2", "mean": -2.75, "tensor": [[-3.02, -0.08, -0.05], [0, -2.7, -0.26], [0.12, -0.06, -2.52]]}, {"site": "O3", "mean": -2.75, "tensor": [[-3.16, 0.18, -0.1], [0.2, -2.31, 0.13], [-0.24, 0.11, -2.77]]}, {"site": "N1", "mean": -3.58, "tensor": [[-3.21, -0.41, 0.29], [-0.41, -3.21, 0.29], [0.29, 0.29, -4.33]]}, {"site": "N2", "mean": -3.57, "tensor": [[-3.71, -0.6, -0.07], [-0.6, -3.71, -0.07], [-0.02, -0.02, -3.29]]}]}, "ground_state": {"method": "r²SCAN", "program": "dft", "energy_above_hull_meV_per_atom": 1, "magnetic_order": "none"}, "notes_on_the_results": {"notes": ["The remaining notes are on the crystal's structure and ground state.", "Learned potentials relaxed some other structures of this formula and put them higher, and DFT didn't calculate them, so one may still be lower."]}, "run_times": {"this_property": ["HSE06 single point (44 atoms, 2×2×2 k-mesh): 42 s on 16 vCPUs (Intel Xeon).", "HSE06 DFPT permittivity and Born charges with their ground state (44 atoms, 2×2×2 k-mesh, further k-points of its own for the field's response): 2.9 min on 32 vCPUs (Intel Xeon).", "Together these used 1.8 vCPU-hours."]}}